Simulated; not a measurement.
{"formula": "Tb4MgIr", "space_group": "F-43m", "property": "optical response and colour of a metal", "method": {"name": "r²SCAN", "program": "our DFT code", "known_error": "In our tests on 21 metals, its reflectance near 633 nm missed the measured one by 4 percentage points in the median, but by 19 to 28 in copper, TiN and AuAl₂, and in an earlier test by 38 in VN."}, "notes": ["The spectrum is that of independent particles, without local fields or spin–orbit coupling. The free electrons' damping isn't calculated, but taken as 0.1 eV. The transitions between bands are smeared by 0.1 eV, and their lifetimes, which would smooth peaks and dips, are left out.", "A reflectance is a flat surface's at normal incidence, and the colour is that of its mirror reflection in daylight. They and ε are means over polarisations. The film is free-standing and has that mean ε, and the sunlight is AM1.5G. The sphere is far smaller than the wavelength, and a value for a range is a mean over photon energy.", "The 4f electrons of Tb are held in the core, so every transition from or to them is missing.", "The lowest plasmon is taken as the first energy at which ε₁ rises through zero with an ε₂ under 2, or under 5 if that zero is sharp. The strongest peak of energy loss can lie far higher. Over 8 eV ε₁ often grazes zero, so the plasmon can be many eV wide, and another zero could have counted. Its energy hasn't been tested against measurement.", "The remaining notes are on the crystal's structure and ground state.", "Tb is calculated as trivalent, with its 4f electrons held in the core, so their moment and levels are left out. Its PAW file is pslibrary's, regenerated with an added f projector that was set by agreement with VASP.", "The ground state's values with spin–orbit coupling are our DFT code's without it, plus the changes that VASP finds in r²SCAN, since our DFT code can't add it with our PAW files that hold 4f electrons in the core."], "values": {"unscreened_plasma_energy_of_free_electrons_eV": 1.55, "lowest_plasmon_eV": 12.65, "interband_onset_eV": null, "reflectance_percent": {"450 nm": 57, "550 nm": 56, "633 nm": 53, "650 nm": 54}, "permittivity_at_633_nm": {"ε1": 0.67, "ε2": 20}, "interband_ε2": {"0.5 eV": 86, "0.75 eV": 52, "1 eV": 40, "1.25 eV": 30, "1.5 eV": 18, "2 eV": 20, "3 eV": 11, "5 eV": 5.5}, "colour_CIELAB": {"L*": 79, "a*": -3, "b*": -1, "C*": 3}, "sunlight_absorbed_by_an_opaque_piece_percent": 41, "daylight_through_a_10_nm_film_percent": 21, "absorption_of_a_small_sphere_in_water_um2_per_um3": {"400 to 700 nm": 16, "700 to 1350 nm": 5.9}, "mean_interband_ε2_from_800_to_2500_nm": 42}, "structure": {"cell": {"a": 13.739}, "sites": [["Tb", "16e", 0.0959, 0.0959, 0.0959], ["Tb", "24f", 0.3124, 0, 0], ["Tb", "24g", 0.5621, 0.25, 0.25], ["Mg", "16e", 0.329, 0.329, 0.329], ["Ir", "16e", 0.8911, 0.8911, 0.8911]], "relaxed_in": "r²SCAN", "starting_structure": "a calculated one from the Materials Project"}, "ground_state": {"method": "r²SCAN", "program": "our DFT code", "energy_above_hull_meV_per_atom": 0, "magnetic_order_without_4f_moments": "none"}, "notes_on_the_results": {"notes": ["The mean ε₁ first rises through zero at 1.55 eV, but with an ε₂ of 18 that is too damped to count as a plasmon. The lowest zero that is sharp, or has little loss, is the plasmon at 12.65 eV.", "Up to 8 eV, the mean ε₂ of the transitions between bands has a local peak of 5.3 at 6.0 eV. It is already over 1 at 0.3 eV, the lowest energy that is looked at, so no onset is given. A clear window, in which it stays under 1 just above the plasmon, is looked for only where the plasmon lies under 5 eV.", "The absorption of a small sphere of it in water has no strong, clear peak between 0.5 and 5 eV, but rises to 97 μm² per μm³ by 5 eV. The sphere's plasmon needs ε₁ near −3.5 and a small ε₂."]}, "run_times": {"this_property": ["Our DFT code, r²SCAN single point with independent-particle optics (24 atoms, 5×5×5 k-mesh, 421 bands, k·p interpolation between the k-points): 4.3 min on 4 vCPUs (AMD EPYC)."]}}